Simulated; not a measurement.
{"title": "On CoCl₂(10-14) with one added CoCl₂ unit, one Co atom takes 1 Me₂amd in exchange for the surface's halide", "sort": "ligand exchange", "process": "A model of a step in thermal atomic layer etching. Materials and reagents are varied systematically, so this pair needn't be a known or workable etch.", "surface": "CoCl₂(10-14) with one added CoCl₂ unit. The reacting atom is the added Co. As prepared it has 4 Cl as neighbours, of which 1 Cl is terminal. But the starting surface here is a rebuilt form that a search found, 0.15 eV below the prepared one in r²SCAN+rVV10, in which the Co atom has moved 2.9 Å and has 4 Cl as neighbours.", "notation": "Each energy is that of its equation's right side less the left, so it's negative where energy is released. What isn't in square brackets is a gas. Me₂amd is N,N'-dimethylacetamidinate.", "series": [{"series": "On chlorides, heavier halides and chlorinated surfaces, a metal atom takes 1 Me₂amd in exchange for the surface's halide", "what_changes": "the surface", "here": "CoCl₂(10-14) with one added CoCl₂ unit"}, {"series": "On CoCl₂(10-14) with one added CoCl₂ unit, one Co atom takes 1 of an anionic ligand in exchange for the surface's halide", "what_changes": "the ligand", "here": "Me₂amd"}, {"series": "On CoCl₂(10-14) with one added CoCl₂ unit, one Co atom takes one Me₂amd after another", "what_changes": "their number", "here": 1}], "method": {"slab": "The slab was cut from the crystal, at r²SCAN+rVV10's lattice, as a stoichiometric and nonpolar one whose ending the learned potential PET-MAD chose. Both its sides were relaxed in r²SCAN+rVV10 before its lowest atoms were held. One formula unit was then put on top, in the lowest place that the potential found, as a model of a rough surface. Its ions start in high spin, all parallel. The searches for lower electronic states keep that order, and no Hubbard U is used. For this record DFT relaxed all but the 18 held atoms of the slab's 75 (Co₂₅Cl₅₀), in a periodic cell of 12.70 by 12.70 Å at 67° (1.49 nm²) that is 30 Å high.", "dft": "Plane-wave PAW DFT in our DFT code, with a cutoff of 570 eV (around which the plane waves fade out), the Γ point alone, Gaussian smearing of 0.02 eV and a dipole correction. Each gas is one molecule in a box, at the same cutoff. Structures were converged on r²SCAN+rVV10's own forces, to 0.03 eV/Å unless a doubt says otherwise, by our optimiser, in which a learned potential only chooses the next point. Each energy is then a single point with a search for lower electronic states, magnetic ones included. The values in HSE06-D3(BJ), rev-vdW-DF2, RPBE and ωB97M-V are such single points on r²SCAN+rVV10's structures, and not those methods' own minima or saddles. RPBE has no dispersion term, so can put a state that dispersion binds, as it does a large adsorbed molecule, far too high.", "search": "Each changed surface was searched with the potential PET-MAD-S 1.6, learned from r²SCAN without spin, with D3(BJ) added, in 336 to 480 relaxations from random starts, short hot dynamics, ligands placed anew and hops of anions. That potential was shown Mg in place of Co, and Zn for the reacting atom, and in a second search Co itself there, for low spin. The lowest forms were then annealed and ranked again by a second learned potential, for further starts. Only forms in which every ligand is whole and bonded to the reacting atom, and no other metal atom has moved by over 1.6 Å, were counted. Those counts include a deeper search, from new starts and with more moves of anions, for the surface without its Co atom and 2 Cl. The vacancy was also searched without the limit on moves, which gained 0.1 eV at most. More starts were then made from these states' forms and their relatives' (with other ligands, or more or fewer, on this slab or a like one), and most were first relaxed and ranked with a second learned potential. Such a start led DFT to the given form of [the starting surface]. This record's counts and times leave out that ranking, and the starts that weren't kept. Molecules' shapes and spins were searched with the learned potential OrbMol-v2. DFT relaxed the lowest one or few of each, and its own lowest is given. A lower form may exist.", "crystal": "The bulk crystal is CoCl₂ in the space group R-3m, relaxed in r²SCAN+rVV10, with a 7×7×7 mesh of k-points. It starts as a ferromagnet, and its largest moment in μB ends at 2.7 in HSE06-D3(BJ), 2.5 in RPBE, 2.5 in rev-vdW-DF2, 2.6 in r²SCAN+rVV10 and 2.7 in ωB97M-V."}, "known_errors": ["This sort missed our check against the temperatures at which chlorosilanes and TiCl₄ begin to etch fluoride powders, which tests only an order. Over 17 cases, the energy of an atom's whole removal from one flat face in r²SCAN+rVV10 put 28 of 38 like pairs (74%) in the measured order, where the mark was 75% and chance gives 50%. Those cases rest on seven slabs, and no other ligand or sort of surface was tested.", "A search with twice the effort and another seed led DFT to a form of one of the changed surfaces over 0.1 eV lower in 11 of 46 repeated cases (by up to 1.33 eV). Those repeats were made without any deeper search. On halides, slabs with 1.5 to 2.1 times the atoms changed 12 cases' energies by 0.076 eV on average (2.1% of their mean size), and by at most 0.22. VASP, on the same structures and where it found the same total moments, changed 26 cases' energies by 0.035 eV on average (1.3% of their mean size), and by at most 0.18. A finer k-mesh changed 24 cases' energies by 0.007 eV on average (0.2% of their mean size), and by at most 0.08.", "With two or more ligands on the atom, one search alone can miss a far lower form. ", "Molecules and crystals passed our check of the changes between like cases, against measured or tabulated enthalpies, which include the vibrations that these energies lack. r²SCAN+rVV10's mean errors, with their shares of the enthalpies' mean size, were 0.17 eV (5%) for 19 sublimations of halides, 0.10 eV (9%) for 13 gaseous dimers and adducts, 0.31 eV (33%) for 9 gas reactions that each exchange two to four F for Cl (half of it from InF₃ alone) and 0.33 eV (35%) for 4 reactions that form gaseous acetylacetonates. In the first two groups its values mostly lie above the enthalpies. On r²SCAN+rVV10's structures the four shares were 4, 8, 50 and 52% in HSE06-D3(BJ); 11, 10, 39 and 46% in rev-vdW-DF2; 43, 42, 41 and 53% in RPBE; 4, 5, 35 and 24% in ωB97M-V.", "Energies are electronic ones, extrapolated to no smearing, with no zero-point, thermal or entropy terms and no spin–orbit coupling. They hold for this slab and coverage, and the slab's size wasn't varied for this case.", "These are differences between minima. No barrier was calculated, nor any decomposition of the ligands, and each gas is the one written molecule, though some would condense or form larger ones."], "values": [{"quantity": "energy to take up the last ligand from its acid", "definition": "[the starting surface] + H(Me₂amd) → [the surface with 1 Me₂amd on its Co atom and 1 Cl fewer] + HCl", "eV": {"r²SCAN+rVV10": -0.35, "HSE06-D3(BJ)": -0.34, "rev-vdW-DF2": -0.4, "RPBE": 0.3, "ωB97M-V": -0.49}, "agreement": "The 4 methods with dispersion agree on the sign, and span 0.15 eV, or 43% of r²SCAN+rVV10's value. RPBE, without dispersion, has the opposite sign to r²SCAN+rVV10."}, {"quantity": "energy for the atom to leave with its ligands", "definition": "[the surface with 1 Me₂amd on its Co atom and 1 Cl fewer] → [the surface without its Co atom and 2 Cl] + CoCl(Me₂amd)", "eV": {"r²SCAN+rVV10": 2.0, "HSE06-D3(BJ)": 1.84, "rev-vdW-DF2": 1.92, "RPBE": 0.3, "ωB97M-V": 1.95}, "agreement": "The 4 methods with dispersion agree on the sign, and span 0.16 eV, or 8% of r²SCAN+rVV10's value. RPBE, without dispersion, has the same sign as r²SCAN+rVV10."}, {"quantity": "energy for the atom to leave as its plain halide", "definition": "[the starting surface] → [the surface without its Co atom and 2 Cl] + CoCl₂", "eV": {"r²SCAN+rVV10": 1.56, "HSE06-D3(BJ)": 1.38, "rev-vdW-DF2": 1.44, "RPBE": 0.37, "ωB97M-V": 1.33}, "agreement": "The 4 methods with dispersion agree on the sign, and span 0.23 eV, or 15% of r²SCAN+rVV10's value. RPBE, without dispersion, has the same sign as r²SCAN+rVV10."}, {"quantity": "energy of the whole removal from this site", "definition": "[the starting surface] + H(Me₂amd) → [the surface without its Co atom and 2 Cl] + CoCl(Me₂amd) + HCl", "eV": {"r²SCAN+rVV10": 1.65, "HSE06-D3(BJ)": 1.5, "rev-vdW-DF2": 1.52, "RPBE": 0.6, "ωB97M-V": 1.45}, "agreement": "The 4 methods with dispersion agree on the sign, and span 0.20 eV, or 12% of r²SCAN+rVV10's value. RPBE, without dispersion, has the same sign as r²SCAN+rVV10."}, {"quantity": "energy of the whole removal from the bulk crystal", "definition": "[one Co atom's share of the bulk crystal] + H(Me₂amd) → CoCl(Me₂amd) + HCl", "eV": {"r²SCAN+rVV10": 2.39, "HSE06-D3(BJ)": 2.47, "rev-vdW-DF2": 1.96, "RPBE": 1.0, "ωB97M-V": 2.5}, "agreement": "The 4 methods with dispersion agree on the sign, and span 0.54 eV, or 23% of r²SCAN+rVV10's value. RPBE, without dispersion, has the same sign as r²SCAN+rVV10."}], "notes": ["For the surface with 1 Me₂amd on its Co atom and 1 Cl fewer, a form whose total moment is 2 μB smaller lies only 0.29 eV higher in r²SCAN+rVV10. The other methods didn't calculate it.", "With 1 Me₂amd, the Co atom has moved 3.9 Å from its place in the rebuilt surface.", "In rev-vdW-DF2 a slab has next to no gap where r²SCAN+rVV10 gives it one, so those values are less sure.", "HSE06-D3(BJ)'s values are less sure, since the program warned of the starting surface, the surface with 1 Me₂amd on its Co atom and 1 Cl fewer and the surface without its Co atom and 2 Cl (dispersion reference change)."], "states": {"about": "All of these are r²SCAN+rVV10's, unless a key names another method. An atom's number is its place in the cell, and a bonded neighbour is any atom within about 1.3 times the sum of the covalent radii. Atoms' moments are Hirshfeld's. A slab's gap and edges are those of the whole thin slab at its k-points, surface states and underside included, so they aren't the material's own. Where a molecule has no bound empty level, its LUMO is a state of its box. The dipole is the whole cell's, and is positive where its positive end is on top. Numbers differ from state to state. Positions are those of the reacting atom, its ligands and their bonded neighbours, or of the atoms around a vacancy, with the vacuum along +z.", "each": [{"state": "the starting surface", "formula": "Co₂₅Cl₅₀", "other_starts_relaxed_by_dft_lie_higher_by_eV": [0.15], "bonded_neighbours_Å": {"Co73": "Cl74 2.19, Cl75 2.19, Cl63 2.30, Cl45 2.39"}, "bonds_that_tie_it_to_the_surface_Å": {"Co73": [2.19, 2.19, 2.3, 2.39]}, "bader_charges_e": {"Co73": 1.1}, "moments_muB": {"cell": 75.0, "Co73": 2.51, "sizes on the other Co": "2.62 to 2.64"}, "gap_eV": {"r²SCAN+rVV10": 1.24, "HSE06-D3(BJ)": 3.71}, "band_edges_from_the_vacuum_eV": {"r²SCAN+rVV10": {"highest_filled": -6.59, "lowest_empty": -5.35}, "HSE06-D3(BJ)": {"highest_filled": -7.79, "lowest_empty": -4.08}}, "dipole_e_Å": -0.15, "positions_Å": "Cl45 9.24 -4.32 13.93; Cl63 7.39 -1.58 14.16; Co73 8.33 -3.00 15.70; Cl74 10.11 -1.91 16.36; Cl75 6.64 -4.23 16.36"}, {"state": "the surface with 1 Me₂amd on its Co atom and 1 Cl fewer", "formula": "Co₂₅C₄H₉N₂Cl₄₉", "other_starts_relaxed_by_dft_lie_higher_by_eV": [0.0, 0.26, 0.29, 0.41, 0.78, 0.83], "bonded_neighbours_Å": {"Co73": "N79 1.96, N75 2.08, Cl74 2.21, Cl62 2.26"}, "bonds_that_tie_it_to_the_surface_Å": {"Co73": [2.21, 2.26]}, "ligands'_bonds_to_metal_atoms_Å": ["Me₂amd: N75–Co10 2.06, N75–Co73 2.08, N79–Co73 1.96"], "rise_from_its_starting_place_Å": 0.24, "bader_charges_e": {"Co73": 1.16, "N75": -1.23, "N79": -1.3, "sum over the ligands": -0.4}, "moments_muB": {"cell": 75.0, "Co73": 2.59, "sizes on the other Co": "2.56 to 2.64"}, "gap_eV": {"r²SCAN+rVV10": 1.31, "HSE06-D3(BJ)": 3.6}, "band_edges_from_the_vacuum_eV": {"r²SCAN+rVV10": {"highest_filled": -5.42, "lowest_empty": -4.11}, "HSE06-D3(BJ)": {"highest_filled": -6.38, "lowest_empty": -2.79}}, "dipole_e_Å": 0.85, "positions_Å": "Co10 12.79 0.08 13.99; Cl62 10.24 0.51 13.83; Co73 10.86 0.02 15.94; Cl74 9.68 -1.80 16.35; N75 12.94 -0.08 16.03; C76 13.83 -1.12 16.55; C77 12.89 1.11 16.73; C78 14.10 1.78 17.28; N79 11.67 1.58 16.81; C80 11.39 2.93 17.25; H81 14.87 -0.80 16.57; H82 13.53 -1.42 17.56; H83 13.76 -1.99 15.90; H84 14.13 1.67 18.37; H85 14.07 2.84 17.05; H86 15.01 1.35 16.87; H87 10.31 3.05 17.34; H88 11.85 3.15 18.22; H89 11.76 3.66 16.52"}, {"state": "H(Me₂amd)", "formula": "C₄H₁₀N₂", "other_starts_relaxed_by_dft_lie_higher_by_eV": [0.05], "bonded_neighbours_Å": {"H1": "N2 1.00"}, "bader_charges_e": {"H1": 0.39, "N6": -1.24}}, {"state": "HCl", "formula": "HCl", "bonded_neighbours_Å": {"H1": "Cl2 1.28"}, "bader_charges_e": {"H1": 0.29, "Cl2": -0.29}}, {"state": "the surface without its Co atom and 2 Cl", "formula": "Co₂₄Cl₄₈", "other_starts_relaxed_by_dft_lie_higher_by_eV": [1.27], "bonded_neighbours_Å": {"Cl62": "Co15 2.32, Co17 2.32", "Cl45": "Co7 2.42, Co17 2.49, Co15 2.49", "Co17": "Cl62 2.32, Cl63 2.32, Cl47 2.35, Cl49 2.49, Cl45 2.49", "Co15": "Cl62 2.32, Cl72 2.32, Cl44 2.35, Cl60 2.49, Cl45 2.49", "Cl72": "Co10 2.32, Co15 2.32", "Co10": "Cl61 2.32, Cl72 2.32, Cl58 2.35, Cl60 2.49, Cl59 2.49"}, "moments_muB": {"cell": 72.0, "sizes on the other Co": "2.62 to 2.64"}, "gap_eV": {"r²SCAN+rVV10": 1.56, "HSE06-D3(BJ)": 3.9}, "dipole_e_Å": 0.01, "positions_Å": "Co10 17.50 11.90 13.64; Co15 14.56 9.95 13.64; Co17 11.62 8.00 13.64; Cl45 14.06 7.51 13.74; Cl62 12.31 10.15 14.15; Cl72 15.25 12.10 14.15"}, {"state": "CoCl(Me₂amd)", "formula": "CoC₄H₉N₂Cl", "other_starts_relaxed_by_dft_lie_higher_by_eV": [0.0], "bonded_neighbours_Å": {"Co1": "N7 1.96, N3 1.97, Cl2 2.11"}, "bader_charges_e": {"Co1": 1.11, "Cl2": -0.65, "N3": -1.29, "N7": -1.29}, "moments_muB": {"molecule": 3.0, "Co1": 2.56, "Cl2": 0.15, "N3": 0.11, "N7": 0.11}, "homo_lumo_gap_eV": {"r²SCAN+rVV10": 1.9, "HSE06-D3(BJ)": 3.72}, "positions_Å": "Co1 9.71 7.30 9.88; Cl2 10.68 6.08 11.30; N3 8.09 7.56 8.79; C4 6.79 7.05 8.47; C5 8.60 8.67 8.27; C6 7.92 9.56 7.28; N7 9.81 8.91 8.76; C8 10.59 10.06 8.37; H9 5.99 7.75 8.72; H10 6.69 6.79 7.41; H11 6.61 6.14 9.05; H12 8.55 9.69 6.40; H13 7.77 10.55 7.71; H14 6.95 9.17 6.97; H15 11.54 10.03 8.91; H16 10.82 10.06 7.30; H17 10.09 11.00 8.61"}, {"state": "CoCl₂", "formula": "CoCl₂", "bonded_neighbours_Å": {"Co1": "Cl2 2.06, Cl3 2.06"}, "bader_charges_e": {"Co1": 1.06, "Cl3": -0.53}, "moments_muB": {"molecule": 3.0, "Co1": 2.58, "Cl2": 0.21, "Cl3": 0.21}}]}, "run_times": ["r²SCAN+rVV10 relaxation in our DFT code, with the learned potential PET-MAD choosing the steps, 14 runs (72 to 89 atoms): 349 to 1,624 s each on 16 vCPUs (AMD EPYC, AMD EPYC 9755).", "r²SCAN+rVV10 single point in our DFT code, with a search for lower electronic states, 14 runs (72 to 89 atoms): 265 to 727 s each on 16 vCPUs (AMD EPYC, AMD EPYC 9755).", "search for low forms with the learned potential PET-MAD and D3(BJ), 6 runs (72 to 89 atoms): 703 to 1,332 s each on 16 vCPUs (AMD EPYC, Intel Xeon).", "search for low forms with the learned potential PET-MAD and D3(BJ) (75 atoms): 936 s on 32 vCPUs (AMD EPYC).", "rev-vdW-DF2 single point in our DFT code, with a search for lower electronic states, 4 runs (72 to 89 atoms): 110 to 640 s each on 16 vCPUs (AMD EPYC, AMD EPYC 9755).", "RPBE single point in our DFT code, with a search for lower electronic states, 4 runs (72 to 89 atoms): 76 to 450 s each on 16 vCPUs (AMD EPYC, AMD EPYC 9755).", "HSE06-D3(BJ) single point in our DFT code, with a search for lower electronic states, 3 runs (72 to 75 atoms): 45 to 46 s each on one H100.", "ωB97M-V single point in our DFT code, with a search for lower electronic states, 2 runs (72 to 75 atoms): 138 to 149 s each on one H100.", "anneals by molecular dynamics, and relaxations with a learned potential, and not DFT, 3 runs (72 to 89 atoms): 67 to 110 s each on one shared H100.", "HSE06-D3(BJ) single point in our DFT code, with a search for lower electronic states (89 atoms): 43 s on one H200.", "ωB97M-V single point in our DFT code, with a search for lower electronic states, 2 runs (72 to 89 atoms): 109 to 126 s each on one H200.", "search for a molecule's low forms with the learned potential OrbMol-v2, 4 runs (2 to 17 atoms): 9 to 80 s each on 8 vCPUs (AMD EPYC, Intel Xeon).", "r²SCAN+rVV10 relaxation of a molecule in our DFT code, with the learned potential OrbMol-v2 choosing the steps, 6 runs (2 to 17 atoms): 13 to 959 s each on 16 vCPUs (AMD EPYC, Intel Xeon).", "r²SCAN+rVV10 single point of a molecule in our DFT code, with a search for lower electronic states, 4 runs (2 to 16 atoms): 37 to 79 s each on 8 vCPUs (AMD EPYC).", "rev-vdW-DF2 single point of a molecule in our DFT code, with a search for lower electronic states, 3 runs (2 to 16 atoms): 21 to 47 s each on 8 vCPUs (AMD EPYC).", "RPBE single point of a molecule in our DFT code, with a search for lower electronic states, 3 runs (2 to 16 atoms): 9 to 29 s each on 8 vCPUs (AMD EPYC).", "HSE06-D3(BJ) single point of a molecule in our DFT code, with a search for lower electronic states, 2 runs (16 to 17 atoms): 27 to 142 s each on 16 vCPUs (AMD EPYC, AMD EPYC 9R45).", "ωB97M-V single point of a molecule in our DFT code, with a search for lower electronic states, 2 runs (16 to 17 atoms): 129 to 765 s each on 16 vCPUs (AMD EPYC, Intel Xeon).", "HSE06-D3(BJ) single point of a molecule in our DFT code, with a search for lower electronic states (2 atoms): 17 s on 8 vCPUs (AMD EPYC).", "ωB97M-V single point of a molecule in our DFT code, with a search for lower electronic states (2 atoms): 60 s on 8 vCPUs (AMD EPYC).", "r²SCAN+rVV10 single point of a molecule in our DFT code, with a search for lower electronic states, 2 runs (17 atoms): 238 to 255 s each on 16 vCPUs (Intel Xeon).", "rev-vdW-DF2 single point of a molecule in our DFT code, with a search for lower electronic states (17 atoms): 98 s on 16 vCPUs (Intel Xeon).", "RPBE single point of a molecule in our DFT code, with a search for lower electronic states (17 atoms): 36 s on 16 vCPUs (Intel Xeon).", "HSE06-D3(BJ) single point of a molecule in our DFT code, with a search for lower electronic states (3 atoms): 17 s on one H200.", "ωB97M-V single point of a molecule in our DFT code, with a search for lower electronic states (3 atoms): 27 s on one H200.", "r²SCAN+rVV10 single point of the bulk crystal in our DFT code, with a search for lower electronic states (3 atoms): 8 s on 16 vCPUs (AMD EPYC).", "rev-vdW-DF2 single point of the bulk crystal in our DFT code, with a search for lower electronic states (3 atoms): 6 s on 16 vCPUs (AMD EPYC).", "RPBE single point of the bulk crystal in our DFT code, with a search for lower electronic states (3 atoms): 6 s on 16 vCPUs (AMD EPYC).", "HSE06-D3(BJ) single point of the bulk crystal in our DFT code, with a search for lower electronic states (3 atoms): 100 s on 16 vCPUs (AMD EPYC).", "ωB97M-V single point of the bulk crystal in our DFT code, with a search for lower electronic states (3 atoms): 30 s on one H200."]}